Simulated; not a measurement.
{"formula": "Bi2WO6", "space_group": "Cmc2_1", "property": "Bader charges", "method": {"name": "r²SCAN, with Bader's analysis of the density", "program": "our DFT code", "known_error": "In our tests on over 100 crystals, our DFT code's and VASP's mean charges of an element differed by 0.01 e in the median, and by about 0.3 e at most, in perchlorates, where our DFT code's match a calculation with all the electrons."}, "notes": ["Sites are numbered by element in the order of the structure's list, and are given only where an element's atoms differ by 0.05 e or more.", "A Bader charge is not an oxidation state: in a salt it's usually smaller, and in an alloy it also counts how the atoms share the space.", "Our own script averages the atoms' charges, and gives any maximum of the density on a bond between two like atoms of a non-metal or metalloid to those atoms.", "The values leave out spin–orbit coupling.", "The remaining notes are on the crystal's structure and ground state.", "With spin–orbit coupling a gap in r²SCAN is usually too narrow, so it needn't be nearer the real one than the gap without."], "caution": "The crystal's structure or ground state is in some doubt; see the notes after the results.", "values": {"mean_charges_e": {"Bi": 2.0, "W": 3.1, "O": -1.18}, "charges_of_unlike_sites_e": {"O1": -1.12, "O2": -1.15, "O3": -1.18, "O4": -1.23}, "mean_basin_volumes_Å3": {"Bi": 18.4, "W": 8.9, "O": 12.8}}, "structure": {"cell": {"a": 16.478, "b": 5.446, "c": 5.477}, "sites": [["Bi", "8b", 0.1728, 0.2444, 0], ["W", "4a", 0, 0.2563, 0.4631], ["O", "4a", 0, 0.0557, 0.7209], ["O", "4a", 0, 0.454, 0.1211], ["O", "8b", 0.111, 0.2389, 0.3927], ["O", "8b", 0.2499, 0.4963, 0.2085]], "relaxed_in": "r²SCAN", "starting_structure": "a calculated one from the Open Quantum Materials Database"}, "ground_state": {"method": "r²SCAN", "program": "our DFT code", "energy_above_hull_meV_per_atom": 6, "magnetic_order": "none"}, "notes_on_the_results": {"notes": ["The remaining notes are on the crystal's structure and ground state.", "The crystal's relaxation began in space group P2_1 with 18 atoms in the primitive cell, and ended within 0.03 Å of the higher symmetry of space group Cmc2_1.", "The crystal lies 6 meV per atom above another structure of this formula, a measured one (COD 2108252) in space group Pca2_1.", "Without spin–orbit coupling, a wide gap in r²SCAN of an oxide of Bi is typically within about 10% of the measured edge of absorption."]}, "run_times": {"this_property": ["Our DFT code, r²SCAN single point with Bader charges (18 atoms, 180 k-points): 14 s on 16 vCPUs (AMD EPYC)."]}}